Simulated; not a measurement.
{"formula": "Mg2SnGeN4", "space_group": "Pmn2_1", "property": "point defect", "of": {"defect": "C on N's site", "site": ["N", "4b", 0.2337, 0.824, 0.1063]}, "method": {"name": "r²SCAN supercell at one k-point, searched from several starting structures in PBEsol, corrected for its size, and set against HSE06's band edges", "program": "VASP 6.6.1, with our DFT code for the band edges and the permittivity, our DFT code for the search for higher spins, and pydefect 0.10.1 for the correction", "known_error": "Twenty-four acceptors' levels were 0.26 eV from measured ones on average, and mostly too deep; formation energies were 0.5 eV off for Schottky and Frenkel pairs, nearly all in halides, and a like calculation of neutral oxygen vacancies was 0.8 eV off."}, "notes": ["The remaining notes are on the crystal's structure and ground state.", "The gap in r²SCAN is typically 20 to 30% too narrow, by our tests."], "caution": "Some of these results are doubtful; see the notes after them.", "structure": {"cell": {"a": 6.532, "b": 5.856, "c": 5.329}, "sites": [["Mg", "4b", 0.249, 0.1658, 0], ["Sn", "2a", 0, 0.3462, 0.4962], ["Ge", "2a", 0, 0.6665, 0.9935], ["N", "2a", 0, 0.364, 0.1066], ["N", "2a", 0, 0.6693, 0.6445], ["N", "4b", 0.2337, 0.824, 0.1063]], "relaxed_in": "r²SCAN", "starting_structure": "a calculated one from the Alexandria database"}, "values": {"host_band_gap_eV": 2.73, "stable_charges": null, "transition_levels": [{"charges": "+3/+1", "above_valence_band_eV": null, "below_conduction_band_eV": null}, {"charges": "+1/0", "above_valence_band_eV": null, "below_conduction_band_eV": null}, {"charges": "0/-1", "above_valence_band_eV": 1.85, "below_conduction_band_eV": 0.88}], "formation_energy_with_fermi_level_at_valence_band_top_eV": {"+3": null, "+2": 3.78, "+1": null, "0": 4.21, "-1": 6.06}, "formation_energy_with_fermi_level_in_mid_gap_eV": 4.21, "growth_for_these_energies": {"chemical_potentials_from_elements_at_0_K_eV": {"C": -1.01, "N": -0.35}, "in_equilibrium_with": ["the phases into which the crystal would decompose, in its place", "elemental Sn", "solid MgSnN₂ from the Materials Project", "solid Mg₃N₂ from the Materials Project", "solid MgCN₂ from the Materials Project"]}, "unpaired_electrons": {"+3": null, "+1": null, "0": 1, "-1": 0}, "capture_of_a_carrier": {"charge_before": -1, "captures": "hole", "zero_phonon_line_eV": 1.85, "relaxation_energy_eV": 0.51, "mean_phonon_energy_meV": 58, "huang_rhys_factor": null, "classical_barrier_to_nonradiative_capture_eV": null, "emission_peak_if_radiative_eV": 1.34, "emission_width_at_300_K_eV": 0.45}}, "ground_state": {"method": "r²SCAN", "program": "our DFT code", "energy_above_hull_meV_per_atom": 19, "magnetic_order": "none"}, "notes_on_the_results": {"notes": ["Charges from +3 to −1 were calculated, in a supercell of 64 atoms whose images lie 10.3 Å apart. There, at one mean-value k-point, away from Γ, VASP relaxed 18 defect structures with PBEsol, and then, with r²SCAN, the best at each charge that the defect held. A relaxation stops, often at its first step in the second functional, once it is predicted to gain under 4 meV more in the first or 8 meV in the second, and that gain is counted. One that runs out of steps may have up to 50 meV left. The size correction (after Kumagai and Oba) uses a static permittivity of 7.9 to 9.9 by axis. Of three sites it is on the one that is lowest at a charge of −1, by 0.11 and 0.29 eV in PBEsol. Its other charges were started only there, and on another site its levels may differ.", "Aligned by the mean electrostatic potential, HSE06's valence-band top lies 0.59 eV below r²SCAN's, and its conduction-band bottom 0.17 eV above r²SCAN's, whose gap is 1.97 eV with the supercell's settings. These values leave out spin–orbit coupling, which hardly changes the ground state's gap. Unless it is said below, a deep level stays put while those edges move, so its depth changes by that edge's shift.", "At a charge of −1, it has 1 Ge at 1.89 Å, 1 Sn at 2.08 Å and 2 Mg at 2.09 to 2.12 Å, where N had 1 Ge at 1.88 Å, 2 Mg at 2.09 Å and 1 Sn at 2.09 Å. At a charge of 0, with one unpaired electron and 62% of the atoms' spin on one C, it has 1 Ge at 1.93 Å, 1 Sn at 2.12 Å and 2 Mg at 2.15 to 2.22 Å, where N had 1 Ge at 1.88 Å, 2 Mg at 2.09 Å and 1 Sn at 2.09 Å. At a charge of +1, with two unpaired electrons and 55% of the atoms' spin on one C, it has 1 Ge at 1.97 Å, 1 Sn at 2.15 Å and 2 Mg at 2.27 to 2.33 Å, where N had 1 Ge at 1.88 Å, 2 Mg at 2.09 Å and 1 Sn at 2.09 Å. At a charge of +3, it has 1 N at 1.30 Å and 1 Ge at 1.95 Å, where N had 1 Ge at 1.88 Å, 2 Mg at 2.09 Å and 1 Sn at 2.09 Å (of which 2 Mg are now 2.80 to 3.97 Å away and 1 Sn is now 2.36 Å away), and lies 1.4 Å off the site, and one Ge atom has moved 0.7 Å off its site.", "By these energies the crystal can't form from N₂ at 1000 K and 1 bar (−1.03 eV for N), so, of the growths that its competing phases allow, the one that needs the least of that gas is taken, whether or not it is the best. These energies put the crystal 19 meV per atom above its competing phases of other formulas, which is within the functional's error, so it is taken as level with them, which narrows the chemical potentials' range or fixes them.", "Where a closed shell's last filled and first empty orbitals lay close in energy and were at least partly localised, our DFT code relaxed it in r²SCAN both without spin and as a triplet. For the charge of +1, where they lay 0.25 eV apart, the triplet was then relaxed in VASP too, and there it lies 0.39 eV lower than the closed shell, and so takes its place. No state with opposed spins and no net moment was sought.", "At a charge of −1 the defect can capture a hole from the valence-band top, which frees 1.85 eV. The atoms then move, by 1.5 amu^½ Å in mass-weighted distance, and give 0.51 eV to phonons, so the emission peaks at 1.34 eV. Of that relaxation, 0.17 eV is the correction for the cell's size, mostly for the ions' polarisation beyond it. The motion and its forces are only those within the cell. By the forces that set off that motion, the phonons' mean energy is 58 meV. That makes the band 0.40 eV wide at half its height in the cold, and 0.45 eV at 300 K. The classical barrier to capture and the Huang–Rhys factor are too sensitive to the small forces that were left on the initial structure to be given. Any error in HSE06's gap passes into these energies. Stiff modes rule the phonons' mean energy, so a Huang–Rhys factor made from it would be a lower bound. The hole is taken from its band's edge, though by this method it first traps itself in this crystal, by perhaps 0.19 eV, which would lower the zero-phonon line by as much. In our tests in GaN, this method's emission peaks were 0.15 to 0.9 eV too low.", "This method gives each carrier all of its band edge's move from r²SCAN to HSE06, or none of it, though a carrier may really take a part. Carriers that several atoms near the defect share are given none, which may leave the calculated state too low at a charge of +1 and 0. So the energy at a charge of +1 turns on that, and isn't settled. That leaves the list of stable charges and the levels (+3/+1) and (+1/0) unsettled.", "The size correction reaches 1.9 eV, so the energy at a charge of +3 is less sure. By this method, the last hole at a charge of +3 is bound hardly more deeply, if at all, than one that traps itself in the perfect crystal, which gains perhaps 0.19 eV with its self-interaction avoided. So it may belong or pass to the host, and that charge may not be stable. Each charge's spin was chosen at a k-point that splits degenerate levels, and in PBEsol unless another came close there or a triplet was run as above, so a higher one may be the true one. Only the nearest neighbours are listed, so longer bonds may be left out. HSE06 often makes so wide a gap too narrow, by a few tenths of an eV or, in the widest, by over 2 eV, so levels may lie further from one edge or both than is given, and one just inside the true gap may be missed. The edges' error also passes into the formation energies of charged states, and of those with a shallow or localised carrier.", "With two or more holes, this defect may have a lower structure than the search found, since the atoms around it can then bond or move in more ways than were tried. So the values that this is likeliest to change aren't given, and the others are for the structures that were found."]}, "run_times": {"this_property": ["Our DFT code, r²SCAN single point (16 atoms, 48 k-points): 11 s on 4 vCPUs (AMD EPYC).", "Our DFT code, HSE06 single point with band energies (16 atoms, 54 k-points, bands at 2 k-points): 1.7 min on 16 vCPUs (AMD EPYC).", "Our DFT code, r²SCAN single point with band energies (16 atoms, 108 k-points, bands at 4 k-points): 14 s on 4 vCPUs (AMD EPYC).", "Our DFT code, r²SCAN DFPT Γ-point phonons, permittivity and Born charges with their ground state (16 atoms, 72 k-points, further k-points of its own for the field's response): 74 s on 16 vCPUs (AMD EPYC).", "pydefect, finite-size charge corrections, 28 runs: 2 to 5 s each on 4 vCPUs, summing to 65 s.", "Our DFT code, r²SCAN relaxation of a supercell's atoms, to compare its spins, 2 runs (64 atoms, 1 k-point): 97 s (3 steps) and 2.8 min (spin-polarised, 4 steps) on 4 vCPUs (Intel Xeon).", "Its runs, timed or not, include those on the perfect crystal, and any on an element, but not those behind its hull of competing phases."]}}